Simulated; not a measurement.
{"formula": "Y12ZrIn3", "space_group": "P4/mmm", "property": "electric field gradients and quadrupole couplings", "method": {"name": "r²SCAN", "program": "dft", "known_error": "In our tests on 74 crystals, none a known magnet or with a U, 83 quadrupole couplings lay typically 10% from the measured ones, but small ones can be far off, and in four salts with nearly degenerate d orbitals Fe's Mössbauer splittings were mostly 1.6 to 3 times too large."}, "notes": ["The gradients are for atoms at rest. Vzz is the tensor's principal value of largest size. A coupling is the size of eQVzz/h, for the isotope's tabulated quadrupole moment Q (Stone, IAEA, INDC(NDS)-0833, 2021). A site's number counts its element's sites in the structure's order.", "Spin–orbit coupling is left out, which can move the gradients at and beside In. In our tests it moved some heavy elements' by next to nothing, and Bi's in Bi₂Se₃ by over half.", "The gradients are those of the magnetic state, whose order, uneven filling of the orbitals or slight distortion can give a site a gradient or an asymmetry that the structure's symmetry forbids. Where it makes a site's atoms differ, the largest is given. An NQR line leaves out the hyperfine field of that order, which would split it.", "The remaining notes are on the crystal's structure and ground state.", "r²SCAN can give a metal moments that are too large, or that the real one lacks, and can choose the wrong order."], "caution": "Some of these results are doubtful; see the notes after them.", "values": {"sites": {"Y1": {"Vzz_1e21_V_per_m2": 5.08, "asymmetry": 0.0}, "Y2": {"Vzz_1e21_V_per_m2": 0.78, "asymmetry": 0.0}, "Y3": {"Vzz_1e21_V_per_m2": 1.59, "asymmetry": 0.0}, "Y4": {"Vzz_1e21_V_per_m2": 2.88, "asymmetry": 0.62}, "Y5": {"Vzz_1e21_V_per_m2": 1.12, "asymmetry": 0.14}, "Zr": {"Vzz_1e21_V_per_m2": -3.63, "asymmetry": 0.0, "isotope": "91Zr", "quadrupole_coupling_size_MHz": 15.5, "highest_NQR_line_MHz": 4.64}, "In1": {"Vzz_1e21_V_per_m2": 0.41, "asymmetry": 0.0, "Vzz_axis": "along c", "isotope": "115In", "quadrupole_coupling_size_MHz": 7.65, "highest_NQR_line_MHz": 1.27}, "In2": {"Vzz_1e21_V_per_m2": 2.39, "asymmetry": 0.0, "Vzz_axis": "along c", "isotope": "115In", "quadrupole_coupling_size_MHz": 44.7, "highest_NQR_line_MHz": 7.44}}}, "structure": {"cell": {"a": 4.872, "c": 19.78}, "sites": [["Y", "1a", 0, 0, 0], ["Y", "1b", 0, 0, 0.5], ["Y", "2g", 0, 0, 0.2537], ["Y", "4i", 0, 0.5, 0.1266], ["Y", "4i", 0, 0.5, 0.3763], ["Zr", "1c", 0.5, 0.5, 0], ["In", "1d", 0.5, 0.5, 0.5], ["In", "2h", 0.5, 0.5, 0.2539]], "relaxed_in": "r²SCAN", "starting_structure": "a calculated one from the Alexandria database"}, "ground_state": {"method": "r²SCAN", "program": "dft", "energy_above_hull_meV_per_atom": 64, "magnetic_order": "ferrimagnetic"}, "notes_on_the_results": {"notes": ["By Löwdin's projections, In1's p orbital along the axis of Vzz holds 0.91 electrons, and the two across it 0.92 each on average; In2's p orbital along the axis of Vzz holds 0.89 electrons, and the two across it 0.93 each on average. These counts move charge from anions to cations, so they compare only between sites with like neighbours, and to about 0.03 electron. In our tests an imbalance of under 0.2 electron followed the gradient poorly.", "At Y1, Y2, Y3, Y4, Y5 and Zr, a coarser mesh of k-points may change the gradient by up to a quarter, or by 0.04 × 10²¹ V/m² where it is small."]}, "run_times": {"this_property": ["r²SCAN single point with electric field gradients, 2 runs (16 atoms, spin-polarised): 62 s (196 k-points) and 75 s (392 k-points) on 16 vCPUs (AMD EPYC).", "r²SCAN single point (16 atoms, 484 k-points, spin-polarised): 1.7 min on 16 vCPUs (AMD EPYC).", "Together these used 64 vCPU-minutes."]}}